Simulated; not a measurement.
{"formula": "YFeCo", "space_group": "Imma", "property": "band gap", "method": {"name": "HSE06, without phonons or spin–orbit coupling", "program": "dft", "known_error": "In our tests HSE06 closed several narrow gaps, of up to 0.3 eV, and an optical one of 0.75 eV. A zero can also be false where the real crystal has a lower symmetry."}, "notes": ["The remaining notes are on the crystal's structure and ground state.", "r²SCAN puts the magnetic metals Cr, Fe and Co too low in energy beside many of their compounds, so one that has been made can seem unstable, most of all where that element is among its competing phases.", "r²SCAN can give a metal moments that are too large, or that the real one lacks, and can choose the wrong order."], "values": {"band_gap_eV": 0.0}, "structure": {"cell": {"a": 5.228, "b": 5.254, "c": 7.041}, "sites": [["Y", "4e", 0, 0.25, 0.6293], ["Fe", "4c", 0.25, 0.25, 0.25], ["Co", "4a", 0, 0, 0]], "relaxed_in": "r²SCAN", "starting_structure": "a calculated one from the Materials Project"}, "ground_state": {"method": "r²SCAN", "program": "dft", "energy_above_hull_meV_per_atom": 72, "band_gap_eV": 0.0, "magnetic_order": "ferromagnetic"}, "notes_on_the_results": {"notes": ["Neither spin has a gap at the Fermi level in HSE06."]}, "run_times": {"this_property": ["HSE06 single point with band energies (6 atoms, 180 k-points, bands at 7 k-points, spin-polarised): 48 s on 16 vCPUs (Intel Xeon).", "HSE06 single point (6 atoms, 180 k-points, spin-polarised): 48 s on 16 vCPUs (Intel Xeon).", "Together these used 26 vCPU-minutes."]}}